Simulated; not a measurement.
{"formula": "BN", "space_group": "F-43m", "property": "point defect", "of": {"defect": "Be on B's site"}, "method": {"name": "HSE06 supercell at one k-point, with the atoms relaxed from where r²SCAN left them after a search in PBEsol, and corrected for its size, with r²SCAN's changes of energy in a larger supercell of 280 atoms", "program": "VASP 6.6.1, with our DFT code for the band gap and the permittivities, and pydefect 0.10.1 for the correction", "known_error": "Only two deep acceptors' levels were checked, which were 0.06 and 0.13 eV deeper than measured; it binds localised holes less deeply than our study in r²SCAN, by up to 2 eV in the widest gaps; those tests had no larger supercell and no relaxation in the hybrid."}, "notes": ["Charges from +1 to −1 were calculated, in a supercell of 128 atoms whose images lie 10.2 Å apart. There, at one mean-value k-point, away from Γ, VASP relaxed seven defect structures with PBEsol, and then, with r²SCAN, the best at each charge that the defect held. A relaxation stops, often at its first step in the second functional, once it is predicted to gain under 4 meV more in the first or 8 meV in the second, and that gain is counted. One that runs out of steps may have up to 50 meV left. The size correction (after Kumagai and Oba) uses a static permittivity of 6.9.", "Only the nearest neighbours are listed, so longer bonds may be left out.", "The remaining notes are on the crystal's structure and ground state.", "The measured crystal that matches it was made under high pressure, and may be only metastable at normal pressure.", "A real form can lie above another if it is made at high pressure or temperature. DFT can also misrank two forms, as r²SCAN puts rutile above anatase, and hcp Co above bcc.", "The gap in r²SCAN is typically 20 to 30% too narrow, by our tests."], "caution": "Some of these results are doubtful; see the notes after them.", "structure": {"cell": {"a": 3.61}, "sites": [["B", "4a", 0, 0, 0], ["N", "4c", 0.25, 0.25, 0.25]], "relaxed_in": "r²SCAN", "starting_structure": "a measured one from the Crystallography Open Database"}, "values": {"host_band_gap_eV": 5.8, "stable_charges": [0, -1], "further_charges_may_be_stable": true, "transition_levels": [{"charges": "0/-1", "above_valence_band_eV": null, "below_conduction_band_eV": null}]}, "ground_state": {"method": "r²SCAN", "program": "our DFT code", "energy_above_hull_meV_per_atom": 59, "magnetic_order": "none"}, "notes_on_the_results": {"notes": ["VASP then relaxed the perfect cell and four of the defect's structures in HSE06, on the same lattice. The perfect cell's atoms hardly moved. The valence-band top is the perfect cell's highest level, moved by r²SCAN's step from its k-point to the true top, and the gap of 5.8 eV is HSE06's by our DFT code.", "A carrier is widely spread in the hybrid. In so small a cell its exchange with itself and the size correction then make its level too deep, so that isn't settled. In our tests such acceptors came out 0.15 to 0.35 eV deeper than measured.", "With r²SCAN, VASP also relaxed the states that are stable or nearly so in a larger supercell, of 280 atoms whose images lie 13.0 Å apart, and corrected them likewise. That changed their energies by +0.12 eV at 0 and −0.04 eV at −1. HSE06 wasn't run in that cell, and its energies at those charges are given the same changes. A still larger cell might move a level by up to as much again, either way.", "As the Fermi level rises through the gap, the defect's charge goes from 0 to −1. (0/−1) isn't settled, and came out 0.37 eV above the valence-band top and 5.43 eV below the conduction-band bottom. No positive state was found to be stable in the gap (but no starting structure put a second hole into the first one's distortion).", "Counting from the valence-band top, the study from r²SCAN's energies, in the same gap, has (0/−1) at 0.62 eV. That study's energy at a charge of 0 isn't plain r²SCAN's, whose self-interaction tends to spread a carrier. The trapped hole's energy is taken from its orbital, as calculated in the same structure without that carrier.", "At a charge of −1, it has 4 N at 1.65 Å, where B had 4 N at 1.56 Å. At a charge of 0, with one unpaired electron, it has 4 N at 1.63 to 1.69 Å, where B had 4 N at 1.56 Å.", "The defect's own relaxation in HSE06 gained 0.14 eV at 0 and 0.00 eV at −1. At a charge of 0 a carrier has a wide orbital, which in so small a cell gains up to 0.17 eV too much by exchange with itself, so it may be bound that much less. With self-interaction taken out, the study in r²SCAN traps a hole 0.62 eV from the valence-band top, at a charge of 0. Methods can differ by half an eV or more on such a carrier, even on one structure.", "The following capture's numbers are only for information, and aren't settled, since its level isn't. At a charge of 0 the defect can capture an electron from the conduction-band bottom, which frees 5.43 eV. The atoms then move, by 0.2 amu^½ Å in mass-weighted distance, and give 0.23 eV to phonons, so the emission peaks at 5.19 eV. Of that relaxation, 0.14 eV is the correction for the cell's size, mostly for the ions' polarisation beyond it. The motion and its forces are only those within the cell. By the forces that set off that motion, the phonons' mean energy is 134 meV, and so the Huang–Rhys factor is 1.7. That makes the band 0.42 eV wide at half its height in the cold, and 0.42 eV at 300 K. The two states' parabolas cross 28.9 eV up, which is the classical barrier to capture without light. Any error in HSE06's gap passes into these energies.", "These further numbers aren't settled. A state at a charge of +1 isn't counted, since a carrier is held only weakly or loosely, and a distortion that wasn't calculated might trap it. If it is counted, then by HSE06's own states, at +1, 0 and −1, (+1/0) lies 0.15 eV above the valence-band top. The energy of so spread a hole depends on the cell. At its one k-point, the perfect crystal's highest filled level lies 0.12 eV below the valence-band top, and the hole gains up to 0.17 eV by exchange with itself.", "HSE06 often makes so wide a gap too narrow, by a few tenths of an eV or, in the widest, by over 2 eV, so levels may lie further from one edge or both than is given, and one just inside the true gap may be missed.", "The remaining notes are on the crystal's structure and ground state.", "The crystal lies 59 meV per atom above another structure of this formula, a measured one (COD 9008997) in space group P6_3/mmc, whose strongest bonds, judged by their lengths, form layers."]}, "run_times": {"this_property": ["Our DFT code, r²SCAN single point (2 atoms, 9×9×9 k-mesh): 5 s on 4 vCPUs (AMD EPYC).", "Our DFT code, HSE06 single point with band energies (2 atoms, 432 k-points, bands at 1 k-point): 8 s on 16 vCPUs (AMD EPYC).", "Our DFT code, r²SCAN single point with band energies (2 atoms, 11×11×11 k-mesh, bands at 4 k-points): 2 s on 4 vCPUs (Intel Xeon 6975P-C).", "Our DFT code, r²SCAN DFPT Γ-point phonons, permittivity and Born charges with their ground state (2 atoms, 9×9×9 k-mesh, 9×9×9 k-mesh for the density and further k-points of its own for the field's response): 5 s on 4 vCPUs (Intel Xeon 6975P-C).", "pydefect, finite-size charge corrections, 16 runs: 2 to 9 s each on 4 vCPUs, summing to 44 s.", "Its runs, timed or not, include those on the perfect crystal, and the semilocal search for the defect's structures."]}}